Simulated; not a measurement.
{"formula": "ZrCo4Zn", "space_group": "F-43m", "property": "orbital make-up of the electronic states", "method": {"name": "r²SCAN, with Löwdin's projections of the states", "program": "our DFT code", "known_error": "In our tests on 61 crystals, our DFT code and VASP agreed within 0.05 eV on a centre and 1 point on a share nine times in ten, but another choice of orbitals often changes a share by 10 to 60% of itself, and typically moves a centre by 0.1 eV, or by 0.3 for an early metal's d and 0.7 for a metal's p."}, "notes": ["Our DFT code projects the states on free atoms' orbitals, made orthogonal by Löwdin's method, and our own script averages over energy, so counts and shares are approximate.", "A shell's centre is the mean energy of the middle 80% of its filled states, over all its element's atoms, and its marks are the means around their 10% and 90% points. Its count includes its share of the bonds, so a formally empty shell has one too.", "In our tests against measurement (in arXiv:1505.05245 and arXiv:2007.11150), r²SCAN put the d states of Zn and Cd 1.6 to 3.2 eV too high.", "Energies are from the Fermi level, and states are counted down to −12 eV, or −17 for Zr 4d and Zn 3d. A shell may have gaps between its marks, so its centre is a mean and needn't be a level. Weight in a distant band can pull a mark far out, and the centre too.", "Densities of states are of both spins, and are converged to about 5%, except beside narrow peaks and in dips. Those at the Fermi level are averaged over about 0.1 eV, so beside a steep edge they take in its tail.", "The rest of the states lies in shells that aren't named, such as most elements' outer s, or in no orbital, as between the atoms. Most metals' empty p shells aren't projected on, so their neighbours' counts and shares take in part of that weight.", "The remaining notes are on the crystal's structure and ground state.", "r²SCAN puts the magnetic metals Cr, Fe and Co too low in energy beside many of their compounds, so one that has been made can seem unstable, most of all where that element is among its competing phases.", "r²SCAN can give a metal moments that are too large, or that the real one lacks, and can choose the wrong order."], "structure": {"cell": {"a": 6.778}, "sites": [["Zr", "4a", 0, 0, 0], ["Co", "16e", 0.6252, 0.6252, 0.6252], ["Zn", "4c", 0.25, 0.25, 0.25]], "relaxed_in": "r²SCAN", "starting_structure": "a calculated one, made by putting other elements into a structure from the Materials Project or the Crystallography Open Database and relaxing it with the learned potential PET-OMat"}, "values": {"filled_shells": {"Zr 4d": {"electrons_per_atom": 3.4, "centre_eV": -2.79, "lower_mark_eV": -5.6, "upper_mark_eV": -0.7}, "Co 3d": {"electrons_per_atom": 7.8, "centre_eV": -2.72, "lower_mark_eV": -4.5, "upper_mark_eV": -0.9}, "Zn 3d": {"electrons_per_atom": 9.9, "centre_eV": -7.45, "lower_mark_eV": -7.6, "upper_mark_eV": -7.2}}, "states_at_the_fermi_level_per_eV_per_atom": 1.15, "mean_states_per_eV_per_atom_in_ranges_from_the_fermi_level": {"−1.5 to 0 eV": 0.76, "−0.3 to 0 eV": 0.92, "0 to 0.3 eV": 0.98, "0 to 1.5 eV": 0.85}, "shares_at_the_fermi_level_percent": {"Co 3d": 82, "Zr 4d": 8, "the rest": 10}, "states_at_the_fermi_level_per_eV_per_atom_of_its_element": {"Zr 4d": 0.53, "Co 3d": 1.42, "Zn 3d": 0.012}}, "ground_state": {"method": "r²SCAN", "program": "our DFT code", "energy_above_hull_meV_per_atom": 14, "magnetic_order": "ferromagnetic"}, "notes_on_the_results": {"notes": ["Within 1.5 eV of the Fermi level the density of states, per eV and atom and averaged over about 0.1 eV, is highest (1.31) at +0.65 eV. It stays above half of that from −0.28 to +0.88 eV. Within 1.5 eV of the Fermi level it is lowest (0.51) at +1.30 eV."]}, "run_times": {"this_property": ["Our DFT code, r²SCAN single point with density of states (6 atoms, 9×9×9 k-mesh, 17×17×17 k-mesh for the density of states, spin-polarised): 80 s on 4 vCPUs (AMD EPYC)."]}}